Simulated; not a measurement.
{"formula": "Na2S", "space_group": "P6_3/mmc", "property": "band gap under pressure", "method": {"name": "r²SCAN, from cells of slightly less and more volume with the shape and atoms relaxed, at 0 K", "program": "dft", "known_error": "In our tests of r²SCAN on nine mostly stiff crystals without moments, the gap's dE/d ln V was on average 1.0 eV from the measured one and its dE/dP 7 meV per GPa, though a soft crystal's error per GPa can be many times that."}, "notes": ["The remaining notes are on the crystal's structure and ground state.", "A real form can lie above another if it is made at high pressure or temperature. DFT can also misrank two forms, as r²SCAN puts rutile above anatase, and hcp Co above bcc.", "The gap in r²SCAN is typically 20 to 30% too narrow, by our tests."], "values": {"gap_slope_with_pressure_meV_per_GPa": 98.3, "gap_slope_with_log_volume_eV": -2.79, "least_direct_gap_slope_with_log_volume_eV": -2.79, "hydrostatic_bulk_modulus_GPa": 28.3}, "measured": ["Measured on Na2S (antifluorite, Fm-3m): bulk modulus 49.4 GPa.", "Measured on Na2S (antifluorite, Fm-3m): bulk modulus 49.4 GPa (isothermal, literature value used as model input)."], "structure": {"cell": {"a": 4.629, "c": 6.498}, "sites": [["Na", "2a", 0, 0, 0], ["Na", "2c", "1/3", "2/3", 0.25], ["S", "2d", "1/3", "2/3", 0.75]], "relaxed_in": "r²SCAN", "starting_structure": "a calculated one from the Materials Project"}, "ground_state": {"method": "r²SCAN", "program": "dft", "energy_above_hull_meV_per_atom": 97, "band_gap_eV": 2.48, "magnetic_order": "none"}, "notes_on_the_results": {"notes": ["With 2% less and more volume (steps of 0.02 in ln V), and the shape and atoms relaxed, the pressure changes by +0.60 and −0.54 GPa, which is a bulk modulus of 28.3 GPa. Each 1% of volume changes a by 0.17% and c by 0.67%.", "The r²SCAN gap changes by +57 meV when squeezed and by −55 meV when stretched, so dE/d ln V is −2.79 eV and dE/dP is 98.3 meV per GPa.", "The gap stays direct, so the least direct gap has nearly the same slope.", "The remaining notes are on the crystal's structure and ground state.", "The crystal lies 97 meV per atom above another structure of this formula, a measured one (COD 4344366) in space group Fm-3m."]}, "run_times": {"this_property": ["r²SCAN relaxation in a fixed cell, 5 runs (6 atoms, 384 k-points, 1 step): 3 to 4 s each on 4 vCPUs (AMD EPYC), summing to 19 s.", "r²SCAN single point with band energies, 3 runs (6 atoms, 100 k-points, bands at 48 k-points): 3 to 4 s each on 4 vCPUs (AMD EPYC), summing to 11 s.", "Together these used 2.0 vCPU-minutes."]}}